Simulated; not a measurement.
{"formula": "Ac2(CN2)Se2", "space_group": "C2/m", "property": "Bader charges", "method": {"name": "r²SCAN, with Bader's analysis of the density", "program": "our DFT code", "known_error": "In our tests on over 100 crystals, our DFT code's and VASP's mean charges of an element differed by 0.01 e in the median, and by about 0.3 e at most, in perchlorates, where our DFT code's match a calculation with all the electrons."}, "notes": ["A Bader charge is not an oxidation state: in a salt it's usually smaller, and in an alloy it also counts how the atoms share the space.", "Our own script averages the atoms' charges, and gives any maximum of the density on a bond between two like atoms of a non-metal or metalloid to those atoms.", "The values leave out spin–orbit coupling.", "The remaining notes are on the crystal's structure and ground state.", "The gap in r²SCAN is typically 20 to 30% too narrow, by our tests."], "values": {"mean_charges_e": {"Ac": 2.13, "C": 1.74, "N": -1.67, "Se": -1.33}, "mean_basin_volumes_Å3": {"Ac": 24.9, "C": 6.1, "N": 17.0, "Se": 38.0}}, "structure": {"cell": {"a": 9.997, "b": 4.615, "c": 7.244, "beta": 97.08}, "sites": [["Ac", "4i", 0.3223, 0, 0.2384], ["C", "2a", 0, 0, 0], ["N", "4i", 0.1125, 0, 0.9475], ["Se", "4i", 0.3679, 0, 0.6707]], "relaxed_in": "r²SCAN", "starting_structure": "a calculated one from the Alexandria database"}, "ground_state": {"method": "r²SCAN", "program": "our DFT code", "energy_above_hull_meV_per_atom": 0, "magnetic_order": "none"}, "run_times": {"this_property": ["Our DFT code, r²SCAN single point with Bader charges (7 atoms, 240 k-points): 38 s on 4 vCPUs (Intel Xeon)."]}}